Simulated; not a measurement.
{"property": "how strain changes a hop's barrier", "host": "bixbyite Sc2O3", "formula": "Sc2O3", "defect": "an interstitial Mn", "symbol": "Mn_i", "method": "Plane-wave PAW DFT, in a supercell of 160 sites with one k-point away from Γ, Gaussian smearing of 0.01 eV and no symmetry, at 0 K and without vibrations, dispersion or spin–orbit coupling. The starts are the lowest form and the highest saddle of the lowest path for long-range travel that a search with elastic bands had found in r²SCAN, without strain and with an older build. r²SCAN relaxed the atoms to 0.005 eV/Å without strain, and to 0.01 at each strain of the series. The saddle, to twice those forces, came from a minimum-mode search that tested its curvature and order once but not its ends, and was mostly followed by relaxations across that mode and our own Newton steps along it. HSE06 and PBEsol each moved the atoms again, without strain. Each method has its own lattice and elastic constants, and its cutoff's middle is 570 eV in r²SCAN, 510 eV in HSE06 and 510 eV in PBEsol. Each relaxed cell was searched for lower electronic states, with an open shell's net spin held. A strained one starts from the unstrained structure and magnetic order, so another form may come lower under strain. Dipoles come from the stress less the perfect supercell's, averaged over the defect's own symmetry. Charged formation energies have Kumagai and Oba's correction, with r²SCAN's static permittivity and its slope in the strain. Their dipoles take the band edge's own slope, in place of the program's estimated offset. A barrier is a plain difference of energies.", "known_error": "This kind missed its check against measurements. The main methods missed five measured migration volumes, all small, by 93% of their mean size on average. Only one was in a host with a gap, germanium, where r²SCAN has the right sign but over twice the size. No saddle's anisotropy was checked. A migration volume can depend on the supercell's size, mostly in oxides and Ge. In r²SCAN a larger supercell changed 13 of 77 migration volumes by over 10% and 0.5 Å³, with a median of 19% among those. Ten of them were among the 32 in oxides, and two among the five in Ge.", "definitions": "Strain and stress are positive in tension. The conventional cell's a lies along x and its b in the plane of x and y, and tensors are listed as xx, yy, zz, yz, xz and xy. The elastic dipole is minus the formation energy's slope in the strain, with the atoms' chemical potentials fixed. The relaxation volume is that energy's slope in the pressure, where 1 Å³ is 6.24 meV/GPa. It's the crystal's change of volume at a fixed number of sites. An atom's listed neighbours are only its nearest, and may leave out bonds that are over about a tenth longer. A charged defect's values depend on where its electrons go, and have the Fermi level tied to the valence band's top unless they name the conduction band. Where a strain splits either edge, dipoles and slopes take its mean. The barrier is the saddle's energy over the lowest form's, which needn't lie beside it, and leaves out the defect's formation. The migration dipole is the saddle's less the mean over the lowest form's orientations, and a positive migration volume means that pressure raises the barrier. Under biaxial strain the crystal is a film on the named plane with a free face, and under uniaxial stress a bar along the named direction with free sides, both by linear elasticity. Slopes are for the printed orientation under each equivalent plane or direction. The series takes at each sign the one that lowers the energy most, as if the defect could turn, and does so for the form and the saddle separately, so it gives the easiest copy of this hop, which needn't be enough for long-range travel. The barrier's slopes hold only while a strain splits the lowest form's orientations by less than kT.", "notes": ["Another saddle on the path lay within 0.15 eV of this one, and could become the highest under strain.", "This charge needn't be the stable one at a given Fermi level.", "The series changes the barrier by more than the margin at which the search met another form. No such rival was strained, so at the larger strains this needn't be the barrier to travel.", "All the methods share a supercell and k-point that needn't have the host's symmetry. Where an unpaired electron has nearly equal orbitals to choose from, that can pick one or turn the dipole."], "host_crystal": {"space_group": "Ia-3", "a_b_c_Å": {"r²SCAN": [9.834, 9.834, 9.834], "HSE06": [9.825, 9.825, 9.825], "PBEsol": [9.788, 9.788, 9.788]}, "volume_per_atom_Å3": {"r²SCAN": 11.89, "HSE06": 11.85, "PBEsol": 11.72}, "bulk_modulus_GPa": {"r²SCAN": 182, "HSE06": 182, "PBEsol": 179}, "elastic_constants_in_r²SCAN_GPa": {"C11": 288, "C12": 129, "C44": 93}, "band_gap_eV": {"r²SCAN": 4.44, "HSE06": 5.71, "PBEsol": 3.86}, "gap_under_pressure_meV_per_GPa": {"r²SCAN": 8.3, "HSE06": 8.1, "PBEsol": 6.1}}, "lowest_form": {"charge": 3, "net_spin_μB": 4, "structure_in_r²SCAN": {"point_group_within_0.04_Å": "1", "in_words": "One Mn lies between the sites, with 5 O at 1.91 to 2.10 Å and 4 Sc at 2.58 to 2.64 Å. The host's other largest moves are Sc by 0.48 Å, O by 0.33 Å and O by 0.32 Å. The largest moments, in μB, are 3.44 on Mn and 0.11 on O.", "nearest_atoms_Å": ["Mn 0.00 0.00 0.00", "O 0.10 0.02 1.91", "O 0.10 -1.94 -0.05", "O 0.12 1.96 0.19", "O -0.15 0.06 -1.99", "O -2.09 0.02 -0.13", "Sc -1.35 1.71 -1.39", "Sc -1.47 -1.54 1.47", "Sc 1.84 1.29 1.31", "Sc 1.46 -1.37 -1.72"]}, "Bader_charges_and_volumes_in_r²SCAN": "Mn +1.67 e and 7.7 Å³; the perfect host's O -1.40 e and 14.1 Å³; the perfect host's Sc +2.10 e and 8.6 Å³", "elastic_dipole_eV": {"r²SCAN": [15.8, 9.2, 8.8, -1.9, -0.9, -0.3], "HSE06": [15.8, 9.5, 9.0, -1.8, -1.1, -0.2], "PBEsol": [15.5, 8.9, 8.5, -2.0, -0.7, -0.5]}, "relaxation_volume_Å3": {"r²SCAN": 9.9, "HSE06": 10.0, "PBEsol": 9.8}, "relaxation_volume_with_the_Fermi_level_at_the_conduction_band_Å3": {"r²SCAN": 13.9, "HSE06": 13.9, "PBEsol": 12.7}}, "saddle": {"charge": 3, "net_spin_μB": 4, "structure_in_r²SCAN": {"point_group_within_0.04_Å": "1", "in_words": "One Mn lies between the sites, with 4 O at 1.79 to 1.95 Å. One Sc lies between the sites, with 4 O at 1.95 to 2.06 Å, 1 O at 2.54 Å and 1 Mn at 2.72 Å. A site of Sc, which in the perfect crystal has 6 neighbours at a mean 2.12 Å, is empty, with 2 O at 1.74 to 1.86 Å and 4 O at 2.21 to 2.48 Å from its middle. The host's other largest moves are O by 0.41 Å, O by 0.39 Å, O by 0.37 Å and O by 0.35 Å. The largest moments, in μB, are 3.41 on Mn and 0.10 on O.", "nearest_atoms_Å": ["Mn 0.16 0.26 1.46", "Sc -0.22 -0.29 -1.18", "O -1.02 -1.02 0.58", "O -1.11 1.51 1.33", "O 1.52 -0.95 1.06", "O 1.17 1.23 -1.18", "O 0.96 1.20 2.88", "O 1.22 -1.44 -1.84", "O -1.52 1.12 -1.64", "O -0.85 -1.15 -3.48"]}, "Bader_charges_and_volumes_in_r²SCAN": "Mn +1.62 e and 8.8 Å³; Sc +2.00 e and 9.0 Å³", "elastic_dipole_eV": {"r²SCAN": [20.7, 22.9, 8.4, -0.8, 2.8, -6.5], "HSE06": [21.3, 23.5, 9.2, -0.9, 3.3, -6.3], "PBEsol": [19.5, 22.0, 7.7, -0.5, 2.9, -6.3]}, "relaxation_volume_Å3": {"r²SCAN": 15.2, "HSE06": 15.8, "PBEsol": 14.7}, "relaxation_volume_with_the_Fermi_level_at_the_conduction_band_Å3": {"r²SCAN": 19.2, "HSE06": 19.7, "PBEsol": 17.6}}, "hop": {"largest_moves_between_its_ends": "Mn by (-1.3, -1.2, 1.0) Å", "barrier_eV": {"r²SCAN": 0.94, "HSE06": 0.93, "PBEsol": 0.86}, "migration_dipole_eV": {"r²SCAN": [9.4, 11.5, -2.9, -0.8, 2.8, -6.5], "HSE06": [9.8, 12.0, -2.3, -0.9, 3.3, -6.3], "PBEsol": [8.5, 11.0, -3.3, -0.5, 2.9, -6.3]}, "migration_volume_Å3": {"r²SCAN": 5.3, "HSE06": 5.7, "PBEsol": 4.8}, "slopes_of_the_barrier": {"meV_per_%_of_biaxial_strain": {"(0 0 1)": {"r²SCAN": -235, "HSE06": -238, "PBEsol": -226}, "(0 1 0)": {"r²SCAN": 39, "HSE06": 30, "PBEsol": 49}, "(1 0 0)": {"r²SCAN": -2, "HSE06": -11, "PBEsol": 2}}, "meV_per_%_of_strain_under_uniaxial_stress": {"[1 1 0], [0 1 -1]": {"r²SCAN": -10, "HSE06": -14, "PBEsol": -7}, "[1 -1 0]": {"r²SCAN": -170, "HSE06": -168, "PBEsol": -164}, "[1 0 -1]": {"r²SCAN": 50, "HSE06": 52, "PBEsol": 54}, "[1 0 1]": {"r²SCAN": -20, "HSE06": -29, "PBEsol": -17}, "[0 1 1]": {"r²SCAN": 9, "HSE06": 7, "PBEsol": 7}}}, "classical_rates_with_an_assumed_prefactor_of_1e13_per_s": {"at_400_°C": {"log10_of_hops_per_s": {"r²SCAN": 6.0, "HSE06": 6.0, "PBEsol": 6.6}, "factor_at_1_GPa_of_pressure": {"r²SCAN": 0.57, "HSE06": 0.54, "PBEsol": 0.59}, "range_of_the_methods_in_decades": 0.6}}}, "agreement_of_the_methods": "Each of the defect's volumes and slopes has 3 methods. Of the 13 that aren't close to zero, they differ on the sign of 1 (the biaxial slope for the barrier on (1 0 0)), and their range is a median 11% of the largest size.", "series_in_r²SCAN": {"hydrostatic_pressure": {"volume_change_%": [-1.5, 0.0, 1.5], "pressure_GPa": [2.83, 0.0, -2.64], "lowest_form": {"mean_distance_from_Mn_to_its_5_nearest_O_Å": [1.979, 1.983, 1.987]}, "saddle": {"mean_distance_from_Mn_to_its_4_nearest_O_Å": [1.868, 1.871, 1.875]}, "barrier_eV": [1.031, 0.941, 0.851]}, "biaxial_strain_on_(0 0 1)_unless_another_is_named": {"strain_%": [-2.0, -1.0, 0.0, 1.0, 2.0], "stress_GPa": [-6.42, -3.11, 0.0, 2.92, 5.64], "volume_change_per_unit_strain": 1.1, "lowest_form": {"plane": ["(1 0 0)", "(1 0 0)", null, "(0 0 1)", "(0 0 1)"], "mean_distance_from_Mn_to_its_5_nearest_O_Å": [1.966, 1.975, 1.983, 1.982, 1.981]}, "saddle": {"plane": ["(0 1 0)", "(0 1 0)", null, "(0 0 1)", "(0 0 1)"], "mean_distance_from_Mn_to_its_4_nearest_O_Å": [1.87, 1.87, 1.871, 1.876, 1.882]}, "barrier_eV": [1.071, 0.996, 0.941, 0.756, 0.586]}, "uniaxial_stress_along_[1 1 0]_unless_another_is_named": {"strain_%": [-1.0, 0.0, 1.0], "stress_GPa": [-2.34, 0.0, 2.25], "volume_change_per_unit_strain": 0.42, "lowest_form": {"direction": ["[0 1 1]", null, "[1 0 -1]"], "mean_distance_from_Mn_to_its_5_nearest_O_Å": [1.975, 1.983, 1.984]}, "saddle": {"direction": ["[1 0 -1]", null, "[1 -1 0]"], "mean_distance_from_Mn_to_its_4_nearest_O_Å": [1.871, 1.871, 1.874]}, "barrier_eV": [0.951, 0.941, 0.797]}}, "run_times": ["r²SCAN relaxation and search for lower states of the perfect supercell, in the DFT code (160 atoms): 311 s on 8 vCPUs (AMD EPYC).", "r²SCAN relaxation and search for lower states, in the DFT code (161 atoms): 425 s on 8 vCPUs (AMD EPYC 9755).", "r²SCAN relaxations and searches for lower states under strain of the perfect supercell, in the DFT code, 7 runs (160 atoms): 551 to 1,122 s each on 8 vCPUs (AMD EPYC).", "r²SCAN relaxations and searches for lower states under strain, in the DFT code (161 atoms): 3,442 s on 8 vCPUs (AMD EPYC 9755).", "r²SCAN saddle search and search for lower states, in the DFT code (161 atoms): 2,026 s on 8 vCPUs (AMD EPYC 9755).", "r²SCAN saddle searches and searches for lower states under strain, in the DFT code (161 atoms): 4,669 s on 8 vCPUs (AMD EPYC 9755).", "HSE06 relaxation and search for lower states of the perfect supercell, in the DFT code (160 atoms): 33 s on one H200.", "HSE06 relaxation and search for lower states, in the DFT code (161 atoms): 36 s on one H100.", "HSE06 saddle search and search for lower states, in the DFT code (161 atoms): 48 s on one H100.", "PBEsol relaxation and search for lower states of the perfect supercell, in the DFT code (160 atoms): 114 s on 8 vCPUs (AMD EPYC).", "PBEsol relaxation and search for lower states, in the DFT code (161 atoms): 278 s on 8 vCPUs (AMD EPYC 9755).", "PBEsol saddle search and search for lower states, in the DFT code (161 atoms): 361 s on 8 vCPUs (AMD EPYC 9755)."]}